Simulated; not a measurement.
{"series": "H that leaves one passivated site, to end in a back bond (at H106, a dangling bond on Si, backed by two Si and one Ge (a centre of the Pb family)) in a stack of SiO₂ on strained Si₀.₇₅Ge₀.₂₅(001), by the charge", "what_changes": "the charge", "about": "These values are gathered from the members' own records, and the series may have further members that aren't given here. A pair of members is compared in the methods that have both. The methods disagree on it if two put it in opposite orders, each by more than any stated margin, and it's otherwise too close to tell if one is within that margin. Signs are counted likewise. A percentage is null where the mean size is within the margin. Agreement between methods doesn't show that they're right.", "quantities": [{"quantity": "the barrier from the start, in eV", "methods_and_checks": [{"for": ["−1", "+1"], "about": "Plane-wave PAW DFT, with waves that fade out about a cutoff of 510 eV and end at 561, the one k-point (¼, ¼, ¼) and 0.01 eV of Gaussian smearing. A learned potential proposed each route, and r²SCAN and HSE06 each relaxed its ends and its elastic band, unless a member's note says otherwise. The other hybrids are single points on HSE06's path, and the other functionals on r²SCAN's. Each member has its own lowest route, so the partner atoms can differ, as well as what the series changes. A route has a start and an end. Each is this route's own local minimum, with the reactants or the products side by side, and their lowest form can lie well under it. Against 10 measured activation energies of H₂'s reaction with dangling bonds and of the H's loss, with zero-point terms, HSE06 was 0.35 eV off on average (16% of their size). That missed our marks, but beat predicting no change between like cases. The others' mean misses were: HISS 0.36 eV (17%), r²SCAN 0.39 eV (18%). At the Si and Ge of a channel, its barriers counted from H₂ in the gas were on average 0.33 eV too low (21%), and its energies to free an H atom 0.48 eV too high (18%). Some of the measured barriers count from H₂ dissolved in the oxide, which could move that first error by 0.1 eV (6%) either way. Those are all in Si, SiGe, SiC or SiO₂, and no other material's, passivant's or step's energy was checked. On SiO₂ on strained Si₀.₇₅Ge₀.₂₅(001): The disorder of so small a cell leaves a built-in field of about 0.5 V/nm in the film, in HSE06, which shifts its levels with depth. The alloy's order has two planes of pure Si and two of half Ge in turn, which a trend with depth will follow. The three planes beside interface 2 have no Ge."}, {"for": ["no added charge"], "about": "Plane-wave PAW DFT, with waves that fade out about a cutoff of 510 eV and end at 561, the one k-point (¼, ¼, ¼) and 0.01 eV of Gaussian smearing. A learned potential proposed each route, and r²SCAN and HSE06 each relaxed its ends and its elastic band, unless a member's note says otherwise. The other hybrids are single points on HSE06's path, and the other functionals on r²SCAN's. Each member has its own lowest route, so the partner atoms can differ, as well as what the series changes. A route has a start and an end. Each is this route's own local minimum, with the reactants or the products side by side, and their lowest form can lie well under it. Against 10 measured activation energies of H₂'s reaction with dangling bonds and of the H's loss, with zero-point terms, HSE06 was 0.35 eV off on average (16% of their size). That missed our marks, but beat predicting no change between like cases. The others' mean misses were: HISS 0.36 eV (17%), r²SCAN 0.39 eV (18%). At the Si and Ge of a channel, its barriers counted from H₂ in the gas were on average 0.33 eV too low (21%), and its energies to free an H atom 0.48 eV too high (18%). Some of the measured barriers count from H₂ dissolved in the oxide, which could move that first error by 0.1 eV (6%) either way. Those are all in Si, SiGe, SiC or SiO₂, and no other material's, passivant's or step's energy was checked. On SiO₂ on strained Si₀.₇₅Ge₀.₂₅(001): The disorder of so small a cell leaves a built-in field of about 0.5 V/nm in the film, in HSE06, which shifts its levels with depth. The alloy's order has two planes of pure Si and two of half Ge in turn, which a trend with depth will follow. The three planes beside interface 2 have no Ge."}], "members": [{"member": "−1", "note": "It breaks Si100–Si105. It forms Si105–H209. The hybrids' values are single points on r²SCAN's path. In HSE06, HISS and r²SCAN throughout the step a carrier stays in the stack's own bands, or on atoms further from the site, so the reacting atoms have another charge than the cell's, and the energies have no correction.", "HSE06": 1.77, "HISS": 1.96, "r²SCAN": 1.72}, {"member": "no added charge", "note": "It breaks Si100–Si105. It forms Si105–H209.", "HSE06": 1.76, "HISS": 1.95, "r²SCAN": 1.71, "RPBE": 1.61}, {"member": "+1", "note": "It breaks Si100–Si105. It forms Si105–H209. The hybrids' values are single points on r²SCAN's path. In HSE06, HISS and r²SCAN throughout the step a carrier stays in the stack's own bands, or on atoms further from the site, so the reacting atoms have another charge than the cell's, and the energies have no correction.", "HSE06": 1.69, "HISS": 1.83, "r²SCAN": 1.64}], "agreement": {"margin": 0.05, "all methods": {"on_each_member's_sign": {"agree": 3, "disagree": 0}, "on_each_pair's_order": {"agree": 2, "disagree": 0, "too_close_to_tell": 1}}, "HISS against HSE06": {"on_each_member's_sign": {"agree": 3, "disagree": 0}, "on_each_pair's_order": {"agree": 2, "disagree": 0, "too_close_to_tell": 1}, "mean_difference": 0.173, "mean_absolute_difference_as_percent_of_the_mean_size": 10.0, "mean_absolute_difference_in_changes_between_members_as_percent_of_their_mean_size": 62.5}, "r²SCAN against HSE06": {"on_each_member's_sign": {"agree": 3, "disagree": 0}, "on_each_pair's_order": {"agree": 2, "disagree": 0, "too_close_to_tell": 1}, "mean_difference": -0.05, "mean_absolute_difference_as_percent_of_the_mean_size": 2.9, "mean_absolute_difference_in_changes_between_members_as_percent_of_their_mean_size": 0.0}}}, {"quantity": "the reverse barrier, in eV", "methods_and_checks": [{"for": ["−1", "+1"], "about": "Plane-wave PAW DFT, with waves that fade out about a cutoff of 510 eV and end at 561, the one k-point (¼, ¼, ¼) and 0.01 eV of Gaussian smearing. A learned potential proposed each route, and r²SCAN and HSE06 each relaxed its ends and its elastic band, unless a member's note says otherwise. The other hybrids are single points on HSE06's path, and the other functionals on r²SCAN's. Each member has its own lowest route, so the partner atoms can differ, as well as what the series changes. A route has a start and an end. Each is this route's own local minimum, with the reactants or the products side by side, and their lowest form can lie well under it. Against 10 measured activation energies of H₂'s reaction with dangling bonds and of the H's loss, with zero-point terms, HSE06 was 0.35 eV off on average (16% of their size). That missed our marks, but beat predicting no change between like cases. The others' mean misses were: HISS 0.36 eV (17%), r²SCAN 0.39 eV (18%). At the Si and Ge of a channel, its barriers counted from H₂ in the gas were on average 0.33 eV too low (21%), and its energies to free an H atom 0.48 eV too high (18%). Some of the measured barriers count from H₂ dissolved in the oxide, which could move that first error by 0.1 eV (6%) either way. Those are all in Si, SiGe, SiC or SiO₂, and no other material's, passivant's or step's energy was checked. On SiO₂ on strained Si₀.₇₅Ge₀.₂₅(001): The disorder of so small a cell leaves a built-in field of about 0.5 V/nm in the film, in HSE06, which shifts its levels with depth. The alloy's order has two planes of pure Si and two of half Ge in turn, which a trend with depth will follow. The three planes beside interface 2 have no Ge."}, {"for": ["no added charge"], "about": "Plane-wave PAW DFT, with waves that fade out about a cutoff of 510 eV and end at 561, the one k-point (¼, ¼, ¼) and 0.01 eV of Gaussian smearing. A learned potential proposed each route, and r²SCAN and HSE06 each relaxed its ends and its elastic band, unless a member's note says otherwise. The other hybrids are single points on HSE06's path, and the other functionals on r²SCAN's. Each member has its own lowest route, so the partner atoms can differ, as well as what the series changes. A route has a start and an end. Each is this route's own local minimum, with the reactants or the products side by side, and their lowest form can lie well under it. Against 10 measured activation energies of H₂'s reaction with dangling bonds and of the H's loss, with zero-point terms, HSE06 was 0.35 eV off on average (16% of their size). That missed our marks, but beat predicting no change between like cases. The others' mean misses were: HISS 0.36 eV (17%), r²SCAN 0.39 eV (18%). At the Si and Ge of a channel, its barriers counted from H₂ in the gas were on average 0.33 eV too low (21%), and its energies to free an H atom 0.48 eV too high (18%). Some of the measured barriers count from H₂ dissolved in the oxide, which could move that first error by 0.1 eV (6%) either way. Those are all in Si, SiGe, SiC or SiO₂, and no other material's, passivant's or step's energy was checked. On SiO₂ on strained Si₀.₇₅Ge₀.₂₅(001): The disorder of so small a cell leaves a built-in field of about 0.5 V/nm in the film, in HSE06, which shifts its levels with depth. The alloy's order has two planes of pure Si and two of half Ge in turn, which a trend with depth will follow. The three planes beside interface 2 have no Ge."}], "members": [{"member": "−1", "note": "It breaks Si100–Si105. It forms Si105–H209. The hybrids' values are single points on r²SCAN's path. In HSE06, HISS and r²SCAN throughout the step a carrier stays in the stack's own bands, or on atoms further from the site, so the reacting atoms have another charge than the cell's, and the energies have no correction.", "HSE06": 0.07, "HISS": 0.11, "r²SCAN": 0.05}, {"member": "no added charge", "note": "It breaks Si100–Si105. It forms Si105–H209.", "HSE06": 0.09, "HISS": 0.13, "r²SCAN": 0.07, "RPBE": 0.03}, {"member": "+1", "note": "It breaks Si100–Si105. It forms Si105–H209. The hybrids' values are single points on r²SCAN's path. In HSE06, HISS and r²SCAN throughout the step a carrier stays in the stack's own bands, or on atoms further from the site, so the reacting atoms have another charge than the cell's, and the energies have no correction.", "HSE06": 0.06, "HISS": 0.07, "r²SCAN": 0.04}], "agreement": {"margin": 0.05, "all methods": {"on_each_member's_sign": {"agree": 0, "disagree": 0, "too_close_to_tell": 3}, "on_each_pair's_order": {"agree": 0, "disagree": 0, "too_close_to_tell": 3}}, "HISS against HSE06": {"on_each_member's_sign": {"agree": 3, "disagree": 0}, "on_each_pair's_order": {"agree": 0, "disagree": 0, "too_close_to_tell": 3}, "mean_difference": 0.03, "mean_absolute_difference_as_percent_of_the_mean_size": 40.9, "mean_absolute_difference_in_changes_between_members_as_percent_of_their_mean_size": null}, "r²SCAN against HSE06": {"on_each_member's_sign": {"agree": 1, "disagree": 0, "too_close_to_tell": 2}, "on_each_pair's_order": {"agree": 0, "disagree": 0, "too_close_to_tell": 3}, "mean_difference": -0.02, "mean_absolute_difference_as_percent_of_the_mean_size": 27.3, "mean_absolute_difference_in_changes_between_members_as_percent_of_their_mean_size": null}}}, {"quantity": "the reaction energy, in eV", "methods_and_checks": [{"for": ["−1", "+1"], "about": "Plane-wave PAW DFT, with waves that fade out about a cutoff of 510 eV and end at 561, the one k-point (¼, ¼, ¼) and 0.01 eV of Gaussian smearing. A learned potential proposed each route, and r²SCAN and HSE06 each relaxed its ends and its elastic band, unless a member's note says otherwise. The other hybrids are single points on HSE06's path, and the other functionals on r²SCAN's. Each member has its own lowest route, so the partner atoms can differ, as well as what the series changes. A route has a start and an end. Each is this route's own local minimum, with the reactants or the products side by side, and their lowest form can lie well under it. Against 10 measured activation energies of H₂'s reaction with dangling bonds and of the H's loss, with zero-point terms, HSE06 was 0.35 eV off on average (16% of their size). That missed our marks, but beat predicting no change between like cases. The others' mean misses were: HISS 0.36 eV (17%), r²SCAN 0.39 eV (18%). At the Si and Ge of a channel, its barriers counted from H₂ in the gas were on average 0.33 eV too low (21%), and its energies to free an H atom 0.48 eV too high (18%). Some of the measured barriers count from H₂ dissolved in the oxide, which could move that first error by 0.1 eV (6%) either way. Those are all in Si, SiGe, SiC or SiO₂, and no other material's, passivant's or step's energy was checked. On SiO₂ on strained Si₀.₇₅Ge₀.₂₅(001): The disorder of so small a cell leaves a built-in field of about 0.5 V/nm in the film, in HSE06, which shifts its levels with depth. The alloy's order has two planes of pure Si and two of half Ge in turn, which a trend with depth will follow. The three planes beside interface 2 have no Ge."}, {"for": ["no added charge"], "about": "Plane-wave PAW DFT, with waves that fade out about a cutoff of 510 eV and end at 561, the one k-point (¼, ¼, ¼) and 0.01 eV of Gaussian smearing. A learned potential proposed each route, and r²SCAN and HSE06 each relaxed its ends and its elastic band, unless a member's note says otherwise. The other hybrids are single points on HSE06's path, and the other functionals on r²SCAN's. Each member has its own lowest route, so the partner atoms can differ, as well as what the series changes. A route has a start and an end. Each is this route's own local minimum, with the reactants or the products side by side, and their lowest form can lie well under it. Against 10 measured activation energies of H₂'s reaction with dangling bonds and of the H's loss, with zero-point terms, HSE06 was 0.35 eV off on average (16% of their size). That missed our marks, but beat predicting no change between like cases. The others' mean misses were: HISS 0.36 eV (17%), r²SCAN 0.39 eV (18%). At the Si and Ge of a channel, its barriers counted from H₂ in the gas were on average 0.33 eV too low (21%), and its energies to free an H atom 0.48 eV too high (18%). Some of the measured barriers count from H₂ dissolved in the oxide, which could move that first error by 0.1 eV (6%) either way. Those are all in Si, SiGe, SiC or SiO₂, and no other material's, passivant's or step's energy was checked. On SiO₂ on strained Si₀.₇₅Ge₀.₂₅(001): The disorder of so small a cell leaves a built-in field of about 0.5 V/nm in the film, in HSE06, which shifts its levels with depth. The alloy's order has two planes of pure Si and two of half Ge in turn, which a trend with depth will follow. The three planes beside interface 2 have no Ge."}], "members": [{"member": "−1", "note": "It breaks Si100–Si105. It forms Si105–H209. The hybrids' values are single points on r²SCAN's path. In HSE06, HISS and r²SCAN throughout the step a carrier stays in the stack's own bands, or on atoms further from the site, so the reacting atoms have another charge than the cell's, and the energies have no correction.", "HSE06": 1.71, "HISS": 1.84, "r²SCAN": 1.67}, {"member": "no added charge", "note": "It breaks Si100–Si105. It forms Si105–H209.", "HSE06": 1.67, "HISS": 1.82, "r²SCAN": 1.64, "RPBE": 1.58}, {"member": "+1", "note": "It breaks Si100–Si105. It forms Si105–H209. The hybrids' values are single points on r²SCAN's path. In HSE06, HISS and r²SCAN throughout the step a carrier stays in the stack's own bands, or on atoms further from the site, so the reacting atoms have another charge than the cell's, and the energies have no correction.", "HSE06": 1.63, "HISS": 1.76, "r²SCAN": 1.59}], "agreement": {"margin": 0.05, "all methods": {"on_each_member's_sign": {"agree": 3, "disagree": 0}, "on_each_pair's_order": {"agree": 1, "disagree": 0, "too_close_to_tell": 2}}, "HISS against HSE06": {"on_each_member's_sign": {"agree": 3, "disagree": 0}, "on_each_pair's_order": {"agree": 1, "disagree": 0, "too_close_to_tell": 2}, "mean_difference": 0.137, "mean_absolute_difference_as_percent_of_the_mean_size": 8.2, "mean_absolute_difference_in_changes_between_members_as_percent_of_their_mean_size": 25.0}, "r²SCAN against HSE06": {"on_each_member's_sign": {"agree": 3, "disagree": 0}, "on_each_pair's_order": {"agree": 1, "disagree": 0, "too_close_to_tell": 2}, "mean_difference": -0.0367, "mean_absolute_difference_as_percent_of_the_mean_size": 2.2, "mean_absolute_difference_in_changes_between_members_as_percent_of_their_mean_size": 12.5}}}]}